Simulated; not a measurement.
{"formula": "NiMn2(PO4)3", "space_group": "C2", "property": "orbital make-up of the electronic states", "method": {"name": "r²SCAN+U (U = 2.4 eV on Ni and 1.7 eV on Mn), with Löwdin's projections of the states", "program": "our DFT code", "known_error": "In our tests on eleven compounds of Cr to Ni, VASP's U, which acts on other orbitals than our DFT code's, gave the d states 1 to 9 points more of the valence edge, in one made the lowest empty state another band's, and moved the d states' centre up by up to 0.4 eV and the anion's p down by up to 0.6 in the five where those were compared, while another choice of orbitals often changes a share by 10 to 60% of itself."}, "notes": ["Our DFT code projects the states on free atoms' orbitals, made orthogonal by Löwdin's method, and our own script averages over energy, so counts and shares are approximate.", "A shell's centre is the mean energy of the middle 80% of its filled states, over all its element's atoms, and its marks are the means around their 10% and 90% points. Its count includes its share of the bonds, so a formally empty shell has one too.", "What a shell has below the lowest energy that is counted, as in the 2s bands of N, O and F, is left out, so its count can be short.", "Energies are from the valence-band top, and states are counted down to −12 eV. A shell may have gaps between its marks, so its centre is a mean and needn't be a level. Weight in a distant band can pull a mark far out, and the centre too.", "The U lowers the filled states of the shell that it acts on and raises the empty ones, so these figures depend on its size.", "The shares of the highest filled and the lowest empty state are means over any states that are degenerate with them. Those within 0.3 eV can differ, since a flatter band nearby can outweigh that state.", "The rest of the states lies in shells that aren't named, such as most elements' outer s, or in no orbital, as between the atoms. Most metals' empty p shells aren't projected on, so their neighbours' counts and shares take in part of that weight.", "The remaining notes are on the crystal's structure and ground state.", "In our tests on oxides, the gap in r²SCAN with a U missed measured ones by 0.5 eV on average, and was about as often too wide as too narrow.", "r²SCAN+U can choose the wrong magnetic order, or give one to a crystal that really has none.", "With a U, an order of the d orbitals can distort a crystal far more than it really does."], "caution": "The crystal's structure or ground state is in some doubt; see the notes after the results.", "structure": {"cell": {"a": 14.202, "b": 8.482, "c": 8.458, "beta": 125}, "sites": [["Ni", "4c", 0.2488, 0, 0.2458], ["Mn", "4c", 0.1076, 0.5008, 0.8903], ["Mn", "4c", 0.1107, 0.001, 0.3957], ["P", "2a", 0, 0.7881, 0], ["P", "2b", 0, 0.7025, 0.5], ["P", "4c", 0.1465, 0.1485, 0.7941], ["P", "4c", 0.1474, 0.3555, 0.2848], ["O", "4c", 0.031, 0.3955, 0.2452], ["O", "4c", 0.0339, 0.0946, 0.7577], ["O", "4c", 0.0546, 0.687, 0.9228], ["O", "4c", 0.0673, 0.7958, 0.4461], ["O", "4c", 0.0912, 0.5899, 0.6659], ["O", "4c", 0.0971, 0.8919, 0.1592], ["O", "4c", 0.1598, 0.416, 0.1284], ["O", "4c", 0.1618, 0.1089, 0.6377], ["O", "4c", 0.1663, 0.3306, 0.8196], ["O", "4c", 0.1689, 0.1777, 0.2982], ["O", "4c", 0.2339, 0.4341, 0.4847], ["O", "4c", 0.238, 0.0749, 0.996]], "relaxed_in": "r²SCAN+U (U = 2.4 eV on Ni and 1.7 eV on Mn)", "starting_structure": "a calculated one from the Materials Project"}, "values": {"filled_shells": {"Ni 3d": {"electrons_per_atom": 8.2, "centre_eV": -3.62, "lower_mark_eV": -6.2, "upper_mark_eV": -2.2}, "Mn 3d": {"electrons_per_atom": 4.8, "centre_eV": -4.49, "lower_mark_eV": -7.5, "upper_mark_eV": -1.4}, "P 3p": {"electrons_per_atom": 1.0, "centre_eV": -6.09, "lower_mark_eV": -7.8, "upper_mark_eV": -3.1}, "O 2p": {"electrons_per_atom": 5.1, "centre_eV": -3.92, "lower_mark_eV": -7.8, "upper_mark_eV": -1.3}}, "shares_within_0.3_eV_of_the_valence_band_top_percent": {"O 2p": 45, "Mn 3d": 45, "P 3p": 2, "Ni 3d": 1, "the rest": 7}, "shares_within_0.3_eV_of_the_conduction_band_bottom_percent": {"Mn 3d": 58, "O 2p": 29, "P 3p": 2, "the rest": 11}, "shares_of_the_highest_filled_state_percent": {"O 2p": 49, "Mn 3d": 43, "P 3p": 1, "Ni 3d": 1, "the rest": 6}, "shares_of_the_lowest_empty_state_percent": {"Mn 3d": 61, "O 2p": 24, "P 3p": 3, "Ni 3d": 1, "the rest": 12}}, "ground_state": {"method": "r²SCAN+U", "program": "our DFT code", "energy_above_hull_meV_per_atom": 41, "magnetic_order": "antiferromagnetic"}, "notes_on_the_results": {"notes": ["The remaining notes are on the crystal's structure and ground state.", "The crystal's relaxation began in space group R-3c with 36 atoms in the primitive cell, and didn't keep that symmetry.", "The electrons with a U may settle in several states, and this is the lowest that a search found in this cell."]}, "run_times": {"this_property": ["Our DFT code, r²SCAN+U single point with density of states (36 atoms, 5×5×5 k-mesh, 10×10×10 k-mesh for the density of states, spin-polarised): 18 min on 16 vCPUs (AMD EPYC)."]}}